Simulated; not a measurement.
{"formula": "Cs4KPu3O12", "space_group": "I4/m", "property": "electric field gradients and quadrupole couplings", "method": {"name": "r²SCAN+U (U = 1 eV on Pu)", "program": "dft", "known_error": "In our tests on 74 crystals, none a known magnet or with a U, 83 quadrupole couplings lay typically 10% from the measured ones, but small ones can be far off, and in four salts with nearly degenerate d orbitals Fe's Mössbauer splittings were mostly 1.6 to 3 times too large."}, "notes": ["The gradients are for atoms at rest. Vzz is the tensor's principal value of largest size. A coupling is the size of eQVzz/h, for the isotope's tabulated quadrupole moment Q (Stone, IAEA, INDC(NDS)-0833, 2021). A site's number counts its element's sites in the structure's order.", "Spin–orbit coupling is left out, which can move the gradients at and beside Pu. In our tests it moved some heavy elements' by next to nothing, and Bi's in Bi₂Se₃ by over half.", "The gradients are those of the magnetic state, whose order, uneven filling of the orbitals or slight distortion can give a site a gradient or an asymmetry that the structure's symmetry forbids. Where it makes a site's atoms differ, the largest is given. An NQR line leaves out the hyperfine field of that order, which would split it.", "The remaining notes are on the crystal's structure and ground state.", "With spin–orbit coupling a gap in r²SCAN+U is usually too narrow, so it needn't be nearer the real one than the gap without.", "r²SCAN+U can choose the wrong magnetic order, or give one to a crystal that really has none.", "With a U, an order of the f orbitals can distort a crystal far more than it really does."], "caution": "Some of these results are doubtful; see the notes after them.", "structure": {"cell": {"a": 8.933, "c": 8.901}, "sites": [["Cs", "8f", 0.25, 0.25, 0.25], ["K", "2a", 0, 0, 0], ["Pu", "2b", 0, 0, 0.5], ["Pu", "4c", 0, 0.5, 0], ["O", "4d", 0, 0.5, 0.25], ["O", "4e", 0, 0, 0.2931], ["O", "8h", 0.0024, 0.2966, 0], ["O", "8h", 0.2608, 0.5, 0]], "relaxed_in": "r²SCAN+U (U = 1 eV on Pu)", "starting_structure": "a calculated one from the Alexandria database"}, "values": {"sites": {"Cs": {"Vzz_1e21_V_per_m2": 11.0, "asymmetry": 0.2, "isotope": "133Cs", "quadrupole_coupling_size_MHz": 0.915, "highest_NQR_line_MHz": 0.195}, "K": {"Vzz_1e21_V_per_m2": -0.72, "asymmetry": 0.0, "Vzz_axis": "along c (towards a neighbouring O)", "isotope": "39K", "quadrupole_coupling_size_MHz": 1.05, "highest_NQR_line_MHz": 0.524}, "Pu1": {"Vzz_1e21_V_per_m2": null}, "Pu2": {"Vzz_1e21_V_per_m2": null}, "O1": {"Vzz_1e21_V_per_m2": 4.47, "asymmetry": 0.0, "isotope": "17O", "quadrupole_coupling_size_MHz": 2.77, "highest_NQR_line_MHz": 0.831}, "O2": {"Vzz_1e21_V_per_m2": 5.7, "asymmetry": 0.0, "isotope": "17O", "quadrupole_coupling_size_MHz": 3.53, "highest_NQR_line_MHz": 1.06}, "O3": {"Vzz_1e21_V_per_m2": 4.74, "asymmetry": 0.16, "isotope": "17O", "quadrupole_coupling_size_MHz": 2.93, "highest_NQR_line_MHz": 0.876}, "O4": {"Vzz_1e21_V_per_m2": 5.67, "asymmetry": 0.01, "isotope": "17O", "quadrupole_coupling_size_MHz": 3.51, "highest_NQR_line_MHz": 1.05}}}, "ground_state": {"method": "r²SCAN+U", "program": "dft", "energy_above_hull_meV_per_atom": 2, "magnetic_order": "ferromagnetic"}, "notes_on_the_results": {"notes": ["In 10²¹ V/m², Vzz comes out as +102 (asymmetry 0.00) at Pu1 and +97.2 (asymmetry 0.31) at Pu2. That isn't given as a value, since the f shell may be partly filled, and this calculation can't be relied on for which of its orbitals are filled.", "The remaining notes are on the crystal's structure and ground state.", "The crystal's structure is within 0.1 Å of space group I4/mmm.", "The crystal's relaxation began in space group Im-3m with 20 atoms in the primitive cell, and didn't keep that symmetry.", "The ground state's moments on plutonium are the spins alone, without the orbital moments that spin–orbit coupling brings. The real moments on plutonium, and their order, may be quite different, or they may vanish.", "The electrons with a U may settle in several states, and this is the lowest that a search found in this cell."]}, "run_times": {"this_property": ["r²SCAN+U single point with electric field gradients (20 atoms, 216 k-points, spin-polarised): 44 s on 16 vCPUs (Intel Xeon)."]}}